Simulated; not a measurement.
{"material": "amorphous La₂O₃", "defect": "H in place of O", "method": "These results are calculated by density functional theory, in the hybrid HSE06 unless a key names another functional. The film is modelled by 6 periodic cells, with no surface, which were chosen from 9 for a low energy and a wide gap. First the learned potential PET-MAD-S 1.6 quenched them from the melt at about 400 K/ps, with springs to keep hot anions from pairing. r²SCAN then aged each by keeping whichever of over 100 local disturbances lowered it, and r²SCAN+rVV10 relaxed it to zero stress. Plain r²SCAN then relaxed its atoms once more. Each site is a random O atom of a cell. The film only relaxes about the defect, and isn't melted or annealed with it, so an impurity that was there during growth may be bonded otherwise. Our plane-wave PAW DFT code relaxed each charge at fixed volume and spin, first in r²SCAN (500 eV) from distorted starts and from the neighbouring charges' structures, and then in HSE06 (450 eV) from the best of those, at Γ. Spin–orbit coupling and zero-point motion are left out. Charged cells have Kumagai and Oba's correction, and vertical levels that of Gake et al., both in our own code, with the film's dielectric constants from perturbation theory in r²SCAN, at Γ in one to three of its cells.", "known_error": "In our tests, mostly on vacancies, H and main-group guests in oxides and nitrides, a site's thermodynamic level in HSE06 moved by 0.05 eV in VASP at the same structures (root mean square), by 0.2 in a cell four times as large, and by 0.2 with 60% more starts, which moved a mean of six sites by 0.1. Most hardly moved, and a few by 1 eV or more. Those starts moved HSE06's vertical levels by 0.4 eV, and formation energies in both HSE06 and r²SCAN by 0.2, apart from two sites in Si₃N₄. Where we compared them, HSE06's gaps of such cells lay from about 1.5 eV under measured ones (SiO₂ and AlN) to about 1 over (Nb₂O₅), so whether a level near an edge is in a real film's gap isn't settled.", "check_against_measurements": "In HSE06, eleven vertical levels in amorphous oxides were 0.9 eV from measured absorption, photoemission and detrapping energies (root mean square), which misses our bar of 0.6, though an absorption also has the attraction that these leave out. The error in a change was 1.2 eV, against 2.1 for predicting none. HSE06's thermodynamic levels in two silicate glasses failed against redox potentials in melts: under 80% of pairs were in order, and changes were worse than predicting none. A melt compensates each charge and these cells don't, and the errors follow the defect's charge, by about 1 eV for each unit.", "definitions": "A level is the Fermi level at which two relaxed charges are equal in energy, whatever barrier lies between them. A vertical level keeps the atoms of its first charge, and has no attraction between electron and hole. Each method's edges are its own highest filled and lowest empty levels of the same cell with nothing added. They can be tail states, and they and the film's own traps can lie on the miscoordinated atoms that a fast quench leaves. U is the level at which a charge gains an electron less that at which it loses one. It is given only at sites where every carrier is on or beside the defect, so its mean needn't be the difference of the mean levels. A carrier counts as spread if under about half of it lies in a sphere of 15 atoms' volume. So small a cell can't hold a shallow, hydrogen-like state. A state with no unpaired electron is spin-restricted. Each method has its own state of each charge, which is the lowest that it found, except that one with a spread carrier has to be 0.7 eV lower to count, and one with a carrier trapped elsewhere 0.5 eV. Charges that weren't tried can be lower, as the film itself can trap further carriers. A bond is any contact within 0.45 Å of the covalent radii's sum that no third atom bridges at over 80°. Formation energies have the Fermi level at the method's own valence edge, and exchange atoms with H₂ molecules and O₂ molecules. They leave out what the glass itself gained, where undoing the defect shows a gain. An atom's spin or share is that in its Voronoi cell.", "charges_tried": ["+1", "0", "−1"], "site": "2 of 6", "place_angstrom": [8.97, 3.46, 13.06], "bonds_of_the_O_that_was_there_in_r2scan": "La at 2.31, La at 2.39, La at 2.40, La at 2.44 Å", "the_host_cells_atoms_by_number_of_bonds_in_r2scan": {"La": {"5": 3, "6": 22, "7": 17}, "O": {"3": 2, "4": 45, "5": 16}}, "structure_before_relaxing_made_from_the_r2scan_host": {"lattice_angstrom": [[12.335, 0.01, 0.877], [-0.002, 11.913, -0.196], [0.878, -0.191, 12.396]], "positions_angstrom": {"La1": [11.72, 5.11, 2.46], "La2": [-0.55, 11.29, 6.89], "La3": [0.9, 1.71, 1.1], "La4": [11.91, 8.24, 10.0], "La5": [2.47, 1.95, 6.88], "La6": [9.35, 4.81, 5.57], "La7": [5.28, 7.83, 4.28], "La8": [2.35, 6.82, 10.93], "La9": [1.89, 8.21, 2.51], "La10": [5.73, 7.85, 12.79], "La11": [8.53, 6.84, 8.87], "La12": [2.26, 8.27, 6.53], "La13": [7.99, 1.18, 5.45], "La14": [11.58, 1.24, 11.37], "La15": [8.39, 9.95, 6.96], "La16": [6.01, 4.24, 5.28], "La17": [12.45, 4.73, 8.74], "La18": [10.78, 10.87, 4.15], "La19": [6.68, 4.96, 1.93], "La20": [8.9, 7.6, 3.57], "La21": [12.09, 2.6, 5.4], "La22": [7.6, 1.67, 12.26], "La23": [9.28, 2.29, 2.24], "La24": [8.81, 10.61, 10.52], "La25": [4.78, 1.64, 3.23], "La26": [5.71, 0.94, 9.25], "La27": [4.99, 11.0, 5.89], "La28": [4.18, 5.23, 8.03], "La29": [11.47, 10.15, 0.89], "La30": [1.86, 11.37, 3.78], "La31": [7.36, 10.86, 2.18], "La32": [6.46, 4.61, 10.71], "La33": [4.02, 11.33, 0.02], "La34": [5.31, 8.68, 8.92], "La35": [8.42, 8.11, 0.33], "La36": [2.36, 10.85, 9.66], "La37": [3.16, 4.82, 1.18], "La38": [2.68, 2.66, 10.33], "La39": [10.42, 4.86, 11.69], "La40": [9.26, 2.66, 8.71], "La41": [11.43, 7.8, 6.16], "La42": [2.6, 4.99, 4.57], "O43": [13.7, 0.99, 9.83], "O44": [10.68, 9.62, 11.58], "O45": [9.04, 0.3, 3.48], "O46": [5.75, 0.48, 1.49], "O47": [4.12, 3.51, 6.28], "O48": [9.9, 0.02, 6.37], "O49": [3.83, 12.54, 10.68], "O50": [4.22, 10.81, 8.15], "O51": [10.41, 9.34, 8.23], "O52": [6.82, 8.51, 2.63], "O53": [7.16, 2.91, 3.63], "O54": [9.44, 6.22, 1.58], "O55": [1.07, 9.84, 7.94], "O56": [4.53, 5.93, 11.65], "O57": [6.68, -0.18, 10.95], "O58": [13.6, 3.72, 6.82], "O59": [6.92, 11.98, 7.09], "O60": [12.28, 0.83, 3.84], "O61": [8.77, 4.7, 9.81], "O62": [4.46, 9.42, 14.0], "O63": [2.85, 0.79, 2.04], "O64": [1.49, 7.08, 4.57], "O65": [13.6, 8.9, 11.7], "O66": [9.36, 6.72, 6.78], "O67": [0.82, 0.82, 5.74], "O68": [2.44, 3.52, 12.39], "O69": [7.61, 9.08, 9.07], "O70": [3.99, 6.8, 2.36], "O71": [4.2, 6.32, 5.82], "O72": [7.81, 3.28, 6.62], "O73": [9.55, 9.46, 2.18], "O74": [2.21, 4.11, 8.59], "O75": [9.97, 7.04, 10.69], "O76": [10.15, 0.45, 9.63], "O77": [0.04, 12.14, -0.8], "O78": [4.74, 3.26, 9.47], "O79": [6.17, 6.3, 8.95], "O80": [8.75, 0.69, 0.34], "O81": [6.63, 6.41, 0.06], "O82": [4.5, 4.07, 3.35], "O83": [7.11, 6.02, 4.21], "O84": [11.06, 3.02, 0.91], "O85": [7.36, 2.37, 10.06], "O86": [0.24, 6.95, 7.19], "O87": [5.2, 3.7, 0.49], "O88": [6.73, 9.67, 0.01], "O89": [1.15, 6.62, 0.94], "O90": [3.41, 9.48, 4.81], "O91": [10.41, 3.51, 3.92], "O92": [3.61, 9.33, -1.38], "O93": [6.29, -0.03, 4.3], "O94": [11.18, 3.22, 10.17], "O95": [3.25, 7.37, 8.6], "O96": [12.62, 5.98, 11.01], "O97": [12.51, -1.95, 6.03], "O98": [9.59, 9.13, 5.15], "O99": [1.11, 3.88, 2.87], "O100": [6.24, 9.04, 6.2], "O101": [10.73, 3.74, 7.1], "O102": [12.7, 9.93, 2.89], "O103": [10.87, 6.38, 4.28], "O104": [3.54, 0.73, 5.07], "H105": [8.97, 3.46, 13.06]}}, "gap_in_hse06_ev": 4.82, "gap_in_r2scan_ev": 3.8, "levels": [{"charges": "+1/0", "above_valence_edge_in_hse06_ev": 4.45, "below_conduction_edge_in_hse06_ev": 0.37, "above_valence_edge_in_r2scan_ev": 3.64, "notes_on_hse06": ["Here the spin changes on the atoms beside the H, and hardly on the H itself."]}, {"charges": "0/−1", "above_valence_edge_in_hse06_ev": 4.0, "below_conduction_edge_in_hse06_ev": 0.83, "above_valence_edge_in_r2scan_ev": 3.26, "notes_on_hse06": ["Here a carrier lies mainly on the film's atoms beyond the defect's first neighbours at charge −1, in a trap that the film has anyway or that the defect made."]}, {"charges": "+1/−1", "above_valence_edge_in_hse06_ev": 4.22, "below_conduction_edge_in_hse06_ev": 0.6, "above_valence_edge_in_r2scan_ev": 3.45, "notes_on_hse06": ["Here a carrier lies mainly on the film's atoms beyond the defect's first neighbours at charge −1, in a trap that the film has anyway or that the defect made."]}], "vertical_levels": [{"from_charge": "0", "to_charge": "+1", "above_valence_edge_in_hse06_ev": 3.34, "below_conduction_edge_in_hse06_ev": 1.49}], "states_in_hse06": [{"charge": "+1", "unpaired_electrons": 0, "lowest_of_the_charges_tried_at_fermi_levels": "below 4.22 eV", "formation_energy_in_hse06_ev": 1.0, "formation_energy_in_r2scan_ev": 1.96, "correction_included_in_hse06_ev": 0.02, "bonds_of_the_added_H": "La at 2.36, La at 2.41, La at 2.48, La at 2.52 Å", "unpaired_electrons_tried_in_either_method": [0], "starts": {"HSE06": 1, "r²SCAN": 10}, "largest_force_ev_per_angstrom": 0.01, "relaxed_positions_of_atoms_that_moved_over_0.15_angstrom": {"La3": [1.01, 1.56, 1.16], "O51": [10.31, 9.48, 8.38], "O53": [7.19, 2.98, 3.47], "O54": [9.05, 6.14, 1.57], "O68": [2.4, 3.37, 12.48], "O80": [8.78, 0.93, 0.33], "O84": [10.79, 3.34, 0.85]}}, {"charge": "0", "unpaired_electrons": 1, "carriers": "on or beside the defect", "formation_energy_in_hse06_ev": 5.45, "formation_energy_in_r2scan_ev": 5.6, "bonds_of_the_added_H": "La at 2.39, La at 2.42, La at 2.50, La at 2.55 Å", "atoms_with_most_spin": [{"atom": "La22", "spin": 0.16, "from_the_added_atom_angstrom": 2.4, "bonds": "O at 2.33, O at 2.34, O at 2.35, H at 2.42, O at 2.42, O at 2.47 Å"}, {"atom": "La19", "spin": 0.15, "from_the_added_atom_angstrom": 2.4, "bonds": "H at 2.39, O at 2.41, O at 2.43, O at 2.47, O at 2.52, O at 2.75 Å"}, {"atom": "La23", "spin": 0.14, "from_the_added_atom_angstrom": 2.5, "bonds": "O at 2.34, O at 2.37, O at 2.38, O at 2.47, O at 2.51, H at 2.55 Å"}, {"atom": "H105", "spin": 0.12}], "other_minima": [{"uncorrected_energy_over_this_in_hse06_ev": -0.5, "unpaired_electrons": 1, "carriers": "some trapped elsewhere in the film"}], "unpaired_electrons_tried_in_either_method": [1], "starts": {"HSE06": 2, "r²SCAN": 17}, "largest_force_ev_per_angstrom": 0.036, "relaxed_positions_of_atoms_that_moved_over_0.15_angstrom": {"La6": [9.42, 4.68, 5.47], "La16": [6.13, 4.34, 5.43], "La19": [6.58, 4.89, 2.04], "La21": [12.24, 2.64, 5.38], "O52": [6.81, 8.67, 2.76], "O53": [7.69, 3.28, 3.98], "O72": [7.86, 3.28, 6.79], "O80": [8.74, 0.85, 0.33], "O82": [4.74, 4.0, 3.43], "O84": [10.76, 3.32, 0.76], "O91": [10.65, 3.49, 3.83], "O99": [1.33, 3.85, 2.87], "H105": [8.9, 3.54, 12.91]}}, {"charge": "−1", "unpaired_electrons": 2, "carriers": "some trapped elsewhere in the film", "lowest_of_the_charges_tried_at_fermi_levels": "above 4.22 eV", "formation_energy_in_hse06_ev": 9.45, "formation_energy_in_r2scan_ev": 8.86, "correction_included_in_hse06_ev": 0.14, "bonds_of_the_added_H": "La at 2.38, La at 2.45, La at 2.53, La at 2.60 Å", "atoms_with_most_spin": [{"atom": "La16", "spin": 0.27, "from_the_added_atom_angstrom": 5.1, "bonds": "O at 2.25, O at 2.41, O at 2.42, O at 2.45, O at 2.54 Å"}, {"atom": "La5", "spin": 0.25, "from_the_added_atom_angstrom": 8.1, "bonds": "O at 2.37, O at 2.39, O at 2.39, O at 2.39, O at 2.63, O at 2.68 Å"}, {"atom": "La26", "spin": 0.23, "from_the_added_atom_angstrom": 5.5, "bonds": "O at 2.29, O at 2.31, O at 2.43, O at 2.47, O at 2.50 Å"}, {"atom": "La27", "spin": 0.17, "from_the_added_atom_angstrom": 7.8, "bonds": "O at 2.40, O at 2.42, O at 2.42, O at 2.42, O at 2.46, O at 2.47 Å"}], "other_minima": [{"uncorrected_energy_over_this_in_hse06_ev": 0.05, "unpaired_electrons": 2}, {"uncorrected_energy_over_this_in_hse06_ev": 0.15, "unpaired_electrons": 0}, {"uncorrected_energy_over_this_in_hse06_ev": 0.77, "unpaired_electrons": 0, "carriers": "on or beside the defect"}], "unpaired_electrons_tried_in_either_method": [0, 2], "starts": {"HSE06": 5, "r²SCAN": 24}, "largest_force_ev_per_angstrom": 0.02, "relaxed_positions_of_atoms_that_moved_over_0.15_angstrom": {"La13": [7.86, 1.1, 5.46], "La16": [6.02, 4.05, 5.3], "La23": [9.46, 2.17, 2.38], "La26": [5.85, 1.05, 9.25], "La30": [1.92, 11.21, 3.81], "La34": [5.29, 8.49, 9.01], "La36": [2.34, 10.85, 9.47], "La38": [2.77, 2.49, 10.2], "La39": [10.57, 4.93, 11.68], "O43": [13.57, 0.92, 9.7], "O45": [8.89, 0.2, 3.53], "O47": [3.97, 3.68, 6.18], "O49": [3.94, 12.37, 10.52], "O50": [3.86, 9.92, 7.87], "O51": [10.32, 9.49, 8.41], "O53": [7.3, 2.92, 3.43], "O58": [13.55, 3.82, 6.71], "O59": [6.91, 11.85, 7.18], "O60": [11.66, 1.1, 3.47], "O67": [0.73, 0.83, 5.52], "O68": [2.61, 3.31, 12.27], "O71": [4.04, 6.5, 5.91], "O74": [2.21, 3.95, 8.51], "O80": [8.87, 0.87, 0.38], "O84": [10.93, 3.28, 0.87], "O91": [10.38, 3.67, 3.95], "O93": [6.2, -0.18, 4.29], "O95": [3.19, 7.14, 8.74], "O100": [6.33, 9.05, 6.01]}}]}